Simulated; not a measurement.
{"formula": "AuSb", "space_group": "Fm-3m", "property": "optical response and colour of a metal", "method": {"name": "r²SCAN", "program": "dft", "known_error": "In our tests on 21 metals, its reflectance near 633 nm missed the measured one by 4 percentage points in the median, but by 19 to 28 in copper, TiN and AuAl₂, and in an earlier test by 38 in VN."}, "notes": ["The spectrum is that of independent particles, without local fields or spin–orbit coupling. The free electrons' damping isn't calculated, but taken as 0.1 eV. The transitions between bands are smeared by 0.1 eV, and their lifetimes, which would smooth peaks and dips, are left out.", "A reflectance is a flat surface's at normal incidence, and the colour is that of its mirror reflection in daylight. They and ε are means over polarisations. The film is free-standing and has that mean ε, and the sunlight is AM1.5G. The sphere is far smaller than the wavelength, and a value for a range is a mean over photon energy. The dip is the lowest clear local minimum from 390 to 750 nm, and its place is only rough.", "r²SCAN puts the filled d bands of Au too high, so any transitions from them begin too low, in a true metal by some tenths of an eV.", "The lowest plasmon is taken as the first energy at which ε₁ rises through zero with an ε₂ under 2, or under 5 if that zero is sharp. The strongest peak of energy loss can lie far higher. Over 8 eV ε₁ often grazes zero, so the plasmon can be many eV wide, and another zero could have counted. Its energy hasn't been tested against measurement."], "values": {"unscreened_plasma_energy_of_free_electrons_eV": 9.93, "lowest_plasmon_eV": 9.61, "interband_onset_eV": null, "reflectance_percent": {"450 nm": 82, "550 nm": 73, "633 nm": 79, "650 nm": 79}, "permittivity_at_633_nm": {"ε1": -23, "ε2": 18}, "dip_in_reflectance": {"wavelength_nm": 540, "reflectance_percent": 73}, "interband_ε2": {"0.5 eV": 30, "0.75 eV": 31, "1 eV": 26, "1.25 eV": 20, "1.5 eV": 18, "2 eV": 17, "3 eV": 7.0, "5 eV": 3.3}, "plasmonic_quality_−ε1/ε2_at_633_nm": 1.3, "colour_CIELAB": {"L*": 90, "a*": 4, "b*": -5, "C*": 7}, "sunlight_absorbed_by_an_opaque_piece_percent": 16, "daylight_through_a_10_nm_film_percent": 17, "absorption_of_a_small_sphere_in_water_um2_per_um3": {"400 to 700 nm": 7.8, "700 to 1350 nm": 1.6}, "mean_interband_ε2_from_800_to_2500_nm": 24}, "structure": {"cell": {"a": 5.7}, "sites": [["Au", "4a", 0, 0, 0], ["Sb", "4b", 0.5, 0.5, 0.5]], "relaxed_in": "r²SCAN", "starting_structure": "a calculated one, made by putting other elements into a structure from the Materials Project or the Crystallography Open Database and relaxing it with the learned potential PET-OMat"}, "ground_state": {"method": "r²SCAN", "program": "dft", "energy_above_hull_meV_per_atom": 27, "magnetic_order": "none"}, "notes_on_the_results": {"notes": ["With the transitions between bands, the lowest plasmon lies at 9.61 eV, where the mean ε₁ rises through zero and ε₂, with the free electrons' part, is 1.5.", "The mean ε₂ of the transitions between bands is already over 1 at 0.3 eV, the lowest energy that is looked at, so no onset is given. A clear window, in which it stays under 1 just above the plasmon, is looked for only where the plasmon lies under 5 eV.", "Between 0.5 and 5 eV, a small sphere of it in water absorbs with its most prominent peak at 2.28 eV, where its cross-section for each volume is 8.4 μm² per μm³ and ε is −17 + 20i. By 5 eV that cross-section has risen further, to 158. The sphere's plasmon needs ε₁ near −3.5 and a small ε₂."]}, "run_times": {"this_property": ["r²SCAN single point with independent-particle optics (2 atoms, 11×11×11 k-mesh, 14 empty bands, k·p interpolation between the k-points): 21 s on 4 vCPUs (Intel Xeon Platinum 8488C)."]}}